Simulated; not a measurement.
{"formula": "Ta6Fe5Ru", "space_group": "Cmmm", "property": "relaxed structure and formation energy", "method": {"name": "r²SCAN", "program": "our DFT code", "known_error": "On magnetic metals in our tests, it missed measured formation enthalpies by 0.08 eV per atom and volumes by 2% on average. Its competing phases and elements may have used any of our builds. Put on one zero, their energies agreed within 0.13 meV per atom in nine of ten, but about one magnetic run in fifty ended in another state."}, "notes": ["A learned potential took the relaxation's first steps, and DFT finished it. No distortion of lower symmetry was looked for, except any that an order of spins or orbitals brings, so the crystal may be unstable against one.", "The values with spin–orbit coupling rest on a further run, with no atom moved and the spins started along c. All the others leave it out. In our tests on six compounds, our DFT code and VASP differed by 0.01 eV per atom on average in the coupling's effect on the formation energy.", "The hull is built from a list of measured and predicted phases of these elements, in the same method. Most of those were relaxed by a learned potential and then loosely by DFT, which in a few left the potential's cell as it was.", "In our tests the cohesive energies of 22 transition metals missed by 0.4 eV per atom on average, and a compound carries its elements' errors in proportion.", "The states at the Fermi level are averaged over about 0.1 eV.", "A label such as Ta1 counts that element's sites, in the structure's order.", "The formation energy is relative to bcc Ta, ferromagnetic bcc Fe and hcp Ru.", "Our list of phases has no other structure of this formula, so none was compared.", "r²SCAN puts the magnetic metals Cr, Fe and Co too low in energy beside many of their compounds, so one that has been made can seem unstable, most of all where that element is among its competing phases. In our tests, the formation energies of CoSb, Co₂P, Zr₂Co, HfCo₂, FeGe, FeSi and Cr₃Si lay about 0.1 to 0.2 eV per atom above measured ones, but those of Pt's alloys with Cr or Fe (CrPt₃, FePt, FePt₃ and Fe₃Pt) lay about as far below.", "r²SCAN can give a metal moments that are too large, or that the real one lacks, and can choose the wrong order."], "structure": {"cell": {"a": 4.36, "b": 13.092, "c": 6.155}, "sites": [["Ta", "4k", 0, 0, 0.2446], ["Ta", "8n", 0, 0.3309, 0.2483], ["Fe", "2b", 0.5, 0, 0], ["Fe", "4i", 0, 0.1662, 0], ["Fe", "4j", 0, 0.1656, 0.5], ["Ru", "2c", 0.5, 0, 0.5]], "relaxed_in": "r²SCAN", "before_relaxation": {"source": "a calculated one from the Alexandria database", "space_group": "Cmmm", "cell": {"a": 4.367, "b": 13.096, "c": 6.185}, "sites": [["Ta", "4k", 0, 0, 0.2439], ["Ta", "8n", 0, 0.3304, 0.248], ["Fe", "2b", 0.5, 0, 0], ["Fe", "4i", 0, 0.1659, 0], ["Fe", "4j", 0, 0.1655, 0.5], ["Ru", "2c", 0.5, 0, 0.5]]}}, "values": {"formation_energy_eV_per_atom": -0.116, "energy_above_hull_meV_per_atom": 46, "cohesive_energy_eV_per_atom": 6.56, "band_gap_eV": 0.0, "states_at_fermi_level_per_eV_per_atom": 0.63, "unenhanced_sommerfeld_coefficient_mJ_per_K2_per_mol_of_atoms": 1.5, "density_g_per_cm3": 13.86, "volume_Å3_per_atom": 14.64, "magnetic_order": "ferromagnetic", "kind_of_order_is_decided_in_this_method": true, "net_moment_μB_per_formula_unit": 5.75, "formation_energy_with_spin_orbit_eV_per_atom": -0.13, "band_gap_with_spin_orbit_eV": 0.0, "states_at_fermi_level_with_spin_orbit_per_eV_per_atom": 0.61, "dimensions_of_bonding": 3, "is_polar": false, "nearest_neighbours_Å": {"Ta–Fe": 2.64, "Ta–Ru": 2.69}, "neighbours": {"Ta1": "6 Fe (4 at 2.65 and 2 at 2.68 Å), 2 Ru at 2.69 Å and 6 Ta (1 at 3.01, 4 at 3.11 and 1 at 3.14 Å)", "Ta2": "7 Fe at 2.64 to 2.69 Å, 1 Ru at 2.70 Å and 6 Ta at 3.04 to 3.11 Å", "Fe1": "8 Ta (4 at 2.65 and 4 at 2.69 Å), 2 Ru at 3.08 Å and 4 Fe at 3.08 Å", "Fe2": "8 Ta (2 at 2.64, 2 at 2.65 and 4 at 2.66 Å) and 6 Fe (4 at 3.08 and 2 at 3.09 Å)", "Fe3": "8 Ta (2 at 2.66, 4 at 2.67 and 2 at 2.68 Å), 2 Ru at 3.07 Å and 4 Fe (2 at 3.08 and 2 at 3.10 Å)", "Ru": "8 Ta (4 at 2.69 and 4 at 2.70 Å) and 6 Fe (4 at 3.07 and 2 at 3.08 Å)"}, "lowest_mixture_of_other_formulas": [{"formula": "TaFe2", "space_group": "P6_3/mmc", "share_of_atoms": 0.45, "formation_energy_eV_per_atom": -0.083, "structure_is_from": "the Materials Project"}, {"formula": "Ta3Ru", "space_group": "P4/mmm", "share_of_atoms": 0.333, "formation_energy_eV_per_atom": -0.313, "structure_is_from": "Alexandria"}, {"formula": "Ta6Fe7", "space_group": "R-3m", "share_of_atoms": 0.217, "formation_energy_eV_per_atom": -0.094, "structure_is_from": "the Materials Project"}], "energy_above_that_mixture_meV_per_atom": 46}, "run_times": {"relaxation_and_ground_state": ["The learned potential PET-OMat, first guess at the structure, which DFT may not use (12 atoms): 9 s on 4 vCPUs (AMD EPYC).", "Our DFT code, r²SCAN single point, 2 runs (12 atoms): 19 s (270 k-points, light settings) and 23 s (48 k-points, spin-polarised) on 4 vCPUs (Intel Xeon).", "Our DFT code, r²SCAN single point, 38 runs (spin-polarised): from 8 s (12 atoms, 270 k-points, light settings) to 1.9 min (48 atoms, 120 k-points) on 16 vCPUs, summing to 17 min.", "Our DFT code, r²SCAN relaxation, 5 runs (spin-polarised): from 15 s (12 atoms, 216 k-points, 5 steps) to 1.8 min (48 atoms, 60 k-points, 6 steps) on 16 vCPUs (AMD EPYC), summing to 4.2 min.", "Our DFT code, r²SCAN single point (12 atoms, 216 k-points, spin-polarised, light settings): 20 s on 16 vCPUs (AMD EPYC).", "Our DFT code, r²SCAN single point with band energies (12 atoms, 480 k-points, bands at 204 k-points, spin-polarised): 33 s on 16 vCPUs (AMD EPYC).", "Our DFT code, r²SCAN single point with density of states (12 atoms, 144 k-points, 1,152-point k-mesh for the density of states, spin-polarised): 20 s on 16 vCPUs (Intel Xeon).", "Our DFT code, r²SCAN+SOC single point with density of states (12 atoms, 144 k-points, 1,152-point k-mesh for the density of states): 69 s on 16 vCPUs (AMD EPYC).", "Together these used 6.2 vCPU-hours."]}}